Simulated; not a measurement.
{"formula": "NbVS4", "space_group": "Cmm2", "property": "magnetic ground state among collinear orders", "method": {"name": "r²SCAN+rVV10", "program": "dft", "known_error": "On insulators without a U in our tests, it told rightly whether a magnet has a net moment or is an antiferromagnet in 124 of 135, missed measured ordered moments by 0.4 μB on average, and gave an order to 9 of 22 that really have none. Its competing phases and elements may have used any of our builds. Put on one zero, their energies agreed within 0.13 meV per atom in nine of ten, but about one magnetic run in fifty ended in another state."}, "notes": ["The moments are spins alone, and a site's is that within a sphere whose radius is about 0.4 of its atom's shortest bond.", "A label such as S1 counts that element's sites, in the structure's order.", "Without a U, the gap in r²SCAN+rVV10 of a compound with moments on an open d shell can be several times too narrow."], "caution": "Some of these results are doubtful; see the notes after them.", "values": {"magnetic_order": "antiferromagnetic", "kind_of_order_is_decided_in_this_method": true, "net_moment_μB_per_formula_unit": 0.0, "site_moments_μB": {"Nb": [0.12, -0.12], "V": [1.14, -1.14], "S1": [0.05, -0.05]}, "list_of_orders": [{"order": "the ground state's order (spins opposed in none of the V–V pairs at 3.28 Å, all at 5.64 Å and all at 6.40 Å)", "energy_meV_per_magnetic_atom": -10.2}, {"order": "spins opposed in none of the V–V pairs at 3.28 Å, all at 5.64 Å and half at 6.40 Å", "energy_meV_per_magnetic_atom": -9.2}, {"order": "spins opposed in none of the V–V pairs at 3.28 Å, all at 5.64 Å and none at 6.40 Å", "energy_meV_per_magnetic_atom": -7.7}, {"order": "spins opposed in none of the V–V pairs at 3.28 Å, half at 5.64 Å and all at 6.40 Å", "energy_meV_per_magnetic_atom": -6.6}, {"order": "parallel spins", "energy_meV_per_magnetic_atom": 0}, {"order": "spins opposed in all of the V–V pairs at 3.28 Å, all at 5.64 Å and half at 6.40 Å (0.8 μB on V)", "energy_meV_per_magnetic_atom": 168}]}, "structure": {"cell": {"a": 3.28, "b": 12.338, "c": 5.639}, "sites": [["Nb", "2a", 0, 0, 0], ["V", "2b", 0, 0.5, 0.5026], ["S", "4e", 0, 0.1222, 0.6604], ["S", "4e", 0, 0.3754, 0.1777]], "relaxed_in": "r²SCAN+rVV10", "starting_structure": "a calculated one from the Open Quantum Materials Database"}, "ground_state": {"method": "r²SCAN+rVV10", "program": "dft", "energy_above_hull_meV_per_atom": 43}, "notes_on_the_results": {"notes": ["By their coarse meshes of k-points, the list's energies can be several meV off.", "In a separate calculation of its elastic constants at 0 K, a strain lowered the structure's energy, so it came out mechanically unstable. These values are for it undistorted.", "The crystal's relaxation moved far from the starting structure.", "Spins are parallel out to 3.28 Å, and opposed in all of the V–V pairs at 5.64 Å and in all at 6.38 Å.", "This is the lowest state found from 16 collinear starts. The list's distances and energies, per V, are from rougher runs with fewer k-points, on the structure relaxed from parallel spins. With the two compared states relaxed and with the full k-points, this state lies 11.5 meV per V below parallel spins. The list leaves out further states, from −6.4 up. In the list, the states at 0 and +168 are metals."]}}